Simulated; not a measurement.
{"property": "how strain changes a point defect's energies", "host": "C54 TiSi2", "formula": "TiSi2", "defect": "Mn on a site of Ti", "symbol": "Mn_Ti", "method": "Plane-wave PAW DFT in our DFT code, in a supercell of 96 sites with 4×4×4 k-points, Methfessel–Paxton smearing of 0.2 eV and the defect's own symmetry, at 0 K and without vibrations, dispersion or spin–orbit coupling. It started on that site and was rattled and relaxed, and no other site was searched. PBEsol relaxed the atoms to 0.005 eV/Å without strain, and to 0.01 at each strain of the series. r²SCAN and RPBE each moved the atoms again, without strain. Each method has its own lattice and elastic constants, and its cutoff's middle is 390 eV in PBEsol, 570 eV in r²SCAN and 390 eV in RPBE. Each relaxed cell was searched for lower electronic states of that symmetry. A strained one starts from the unstrained structure and magnetic order, so another form may come lower under strain. Dipoles come from the stress less the perfect supercell's, averaged over the defect's own symmetry.", "known_error": "On about 4×4×4 k-points the main method (PBEsol, or RPBE in Fe, Co and Ni) missed 63 measured volumes of solutes and vacancies in elemental metals by just over 25% of their mean size on average, with every clear sign right, which narrowly fails a mark that was set beforehand. It was worst in iron and for both vacancies that were checked, whose contractions came out about twice the measured ones. No compound was checked. The series' departures from straight lines depend on the k-mesh, and are unsure.", "definitions": "Strain and stress are positive in tension. The conventional cell's a lies along x and its b in the plane of x and y, and tensors are listed as xx, yy, zz, yz, xz and xy. The elastic dipole is minus the formation energy's slope in the strain, with the atoms' chemical potentials fixed. The relaxation volume is that energy's slope in the pressure, where 1 Å³ is 6.24 meV/GPa. It's the crystal's change of volume at a fixed number of sites. An atom's listed neighbours are only its nearest, and may leave out bonds that are over about a tenth longer. Under biaxial strain the crystal is a film on the named plane with a free face, and under uniaxial stress a bar along the named direction with free sides, both by linear elasticity.", "notes": ["In this host the slopes under biaxial strain or uniaxial stress may depend on the k-mesh. In three of eight repeats on a finer k-mesh in non-cubic metals, a single defect's slope under biaxial strain or uniaxial stress moved by 12 to 17%, while its volume held."], "host_crystal": {"space_group": "Fddd", "a_b_c_Å": {"PBEsol": [4.761, 8.179, 8.499], "r²SCAN": [4.779, 8.228, 8.52], "RPBE": [4.836, 8.321, 8.611]}, "volume_per_atom_Å3": {"PBEsol": 13.79, "r²SCAN": 13.96, "RPBE": 14.44}, "bulk_modulus_GPa": {"PBEsol": 151, "r²SCAN": 147, "RPBE": 133}, "elastic_constants_in_PBEsol_GPa": {"C11": 336, "C12": 31, "C13": 87, "C22": 338, "C23": 27, "C33": 428, "C44": 76, "C55": 111, "C66": 124}}, "structure_in_PBEsol": {"point_group_within_0.04_Å": "222", "in_words": "One Mn has 4 Si at 2.47 Å and 6 Si at 2.70 to 2.73 Å, and lies on a site of Ti, which in the perfect crystal has 10 neighbours at a mean 2.66 Å.", "nearest_atoms_Å": ["Mn 0.00 0.00 0.00", "Si -1.17 0.70 -2.06", "Si 1.17 0.70 2.06", "Si -1.17 -0.70 2.06", "Si 1.17 -0.70 -2.06", "Si 0.00 -2.70 0.00", "Si 0.00 2.70 0.00", "Si -2.38 -1.34 -0.02", "Si -2.38 1.34 0.02", "Si 2.38 -1.34 0.02", "Si 2.38 1.34 -0.02"]}, "change_in_the_cell's_moment_μB": {"PBEsol": 0.0, "r²SCAN": 1.3, "RPBE": 0.0}, "guest's_moment_μB": {"PBEsol": 0.0, "r²SCAN": 2.3, "RPBE": 0.0}, "Bader_charges_and_volumes_in_PBEsol": "Mn +0.06 e and 12.2 Å³; the perfect host's Si -0.54 e and 15.6 Å³; the perfect host's Ti +1.08 e and 10.2 Å³", "elastic_dipole_eV": {"PBEsol": [-8.4, -7.3, -8.4, 0.0, 0.0, 0.0], "r²SCAN": [-6.3, -4.0, -5.8, 0.0, 0.0, 0.0], "RPBE": [-7.8, -6.3, -7.9, 0.0, 0.0, 0.0]}, "relaxation_volume_Å3": {"PBEsol": -8.4, "r²SCAN": -5.7, "RPBE": -8.7}, "slopes_of_the_formation_energy": {"meV_per_%_of_biaxial_strain": {"(0 0 1)": {"PBEsol": 134, "r²SCAN": 88, "RPBE": 119}}, "meV_per_%_of_strain_under_uniaxial_stress": {"[1 0 0]": {"PBEsol": 62, "r²SCAN": 50, "RPBE": 58}}}, "agreement_of_the_methods": "Each of the defect's volumes and slopes has 3 methods. Of the 3 that aren't close to zero, they agree on every sign, and their range is a median 34% of the largest size. With PBEsol in VASP at 600 eV, on the same lattice, elastic constants and k-points, the relaxation volume of the defect is -8.7 Å³ against -8.4, which differs by 2% of the host's volume per atom. Its dipole's components change by up to 0.3 eV and its principal values by 0.3, of at most 8.4.", "series_in_PBEsol": {"hydrostatic_pressure": {"volume_change_%": [-1.5, 0.0, 1.5], "pressure_GPa": [2.35, 0.0, -2.19], "defect": {"change_in_formation_energy_meV": [-121, 0, 117], "mean_distance_from_Mn_to_its_10_nearest_Si_Å": [2.606, 2.619, 2.631]}}, "biaxial_strain_on_(0 0 1)": {"strain_%": [-2.0, -1.0, 0.0, 1.0, 2.0], "stress_GPa": [-7.89, -3.73, 0.0, 3.33, 6.28], "volume_change_per_unit_strain": 1.73, "defect": {"change_in_formation_energy_meV": [-308, -145, 0, 124, 231], "mean_distance_from_Mn_to_its_10_nearest_Si_Å": [2.581, 2.6, 2.619, 2.637, 2.656]}}, "uniaxial_stress_along_[1 0 0]": {"strain_%": [-1.0, 0.0, 1.0], "stress_GPa": [-3.27, 0.0, 3.06], "volume_change_per_unit_strain": 0.73, "defect": {"change_in_formation_energy_meV": [-66, 0, 58], "mean_distance_from_Mn_to_its_10_nearest_Si_Å": [2.61, 2.619, 2.627]}}}, "run_times": ["PBEsol relaxation, in our DFT code (96 atoms): 32 s on 32 vCPUs (AMD EPYC).", "PBEsol relaxation and search for lower states of the perfect supercell, in our DFT code (96 atoms): 91 s on 32 vCPUs (AMD EPYC).", "PBEsol relaxation and search for lower states, in our DFT code (96 atoms): 168 s on 32 vCPUs (AMD EPYC).", "PBEsol relaxations and searches for lower states under strain of the perfect supercell, in our DFT code, 3 runs (96 atoms): 197 to 378 s each on 32 vCPUs (AMD EPYC).", "PBEsol relaxations and searches for lower states under strain, in our DFT code, 3 runs (96 atoms): 261 to 685 s each on 32 vCPUs (AMD EPYC).", "r²SCAN relaxation and search for lower states of the perfect supercell, in our DFT code (96 atoms): 141 s on 32 vCPUs (AMD EPYC).", "r²SCAN relaxation and search for lower states, in our DFT code (96 atoms): 233 s on 32 vCPUs (AMD EPYC).", "RPBE relaxation and search for lower states of the perfect supercell, in our DFT code (96 atoms): 89 s on 32 vCPUs (AMD EPYC).", "RPBE relaxation and search for lower states, in our DFT code (96 atoms): 458 s on 32 vCPUs (AMD EPYC)."]}